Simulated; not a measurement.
{"formula": "InSn5", "space_group": "Cmmm", "property": "relaxed structure and formation energy", "method": {"name": "r²SCAN", "program": "dft", "known_error": "On alloys and other crystals with few anions or none in our tests, it missed measured formation enthalpies by 0.05 eV per atom and volumes by 1.5% on average. Its competing phases and elements may have used any of our builds. Put on one zero, their energies agreed within 0.13 meV per atom in nine of ten, but about one magnetic run in fifty ended in another state."}, "notes": ["DFT took every step of the relaxation. No distortion of lower symmetry was looked for, except any that an order of spins or orbitals brings, so the crystal may be unstable against one.", "The values with spin–orbit coupling rest on a further run, with no atom moved. All the others leave it out.", "The hull is built from a list of measured and predicted phases of these elements, in the same method. Most of those were relaxed by a learned potential and then loosely by DFT, which in a few left the potential's cell as it was.", "The states at the Fermi level are averaged over about 0.1 eV.", "A label such as Sn1 counts that element's sites, in the structure's order.", "The formation energy is relative to tetragonal In and grey Sn.", "Our list of phases has no other structure of this formula, so none was compared.", "r²SCAN puts grey tin, the reference for Sn, about 0.1 eV per atom too far below white tin, the metal (against the real difference in Mehl et al., arXiv:2010.07168). So a metal's formation energy can be about 0.1 eV too high for each Sn atom, as our fit to measured intermetallics also finds, with a wide scatter. That changes its energy above the hull only where elemental Sn is a competing phase."], "caution": "Some of these results are doubtful; see the notes after them.", "structure": {"cell": {"a": 4.212, "b": 15.694, "c": 4.917}, "sites": [["In", "2a", 0, 0, 0], ["Sn", "2c", 0.5, 0, 0.5], ["Sn", "4i", 0, 0.3316, 0], ["Sn", "4j", 0, 0.1647, 0.5]], "relaxed_in": "r²SCAN", "before_relaxation": {"source": "a calculated one from the Alexandria database", "space_group": "Cmmm", "cell": {"a": 4.548, "b": 15.631, "c": 4.67}, "sites": [["In", "2a", 0, 0, 0], ["Sn", "2c", 0.5, 0, 0.5], ["Sn", "4i", 0, 0.3333, 0], ["Sn", "4j", 0, 0.1665, 0.5]]}}, "values": {"formation_energy_eV_per_atom": 0.199, "energy_above_hull_meV_per_atom": 199, "cohesive_energy_eV_per_atom": 2.92, "band_gap_eV": 0.0, "states_at_fermi_level_per_eV_per_atom": 0.54, "unenhanced_sommerfeld_coefficient_mJ_per_K2_per_mol_of_atoms": 1.27, "density_g_per_cm3": 7.24, "volume_Å3_per_atom": 27.09, "magnetic_order": "none", "formation_energy_with_spin_orbit_eV_per_atom": 0.204, "band_gap_with_spin_orbit_eV": 0.0, "states_at_fermi_level_with_spin_orbit_per_eV_per_atom": 0.54, "dimensions_of_bonding": 3, "is_polar": false, "nearest_neighbours_Å": {"In–Sn": 3.24, "Sn–Sn": 3.24}, "neighbours": {"In": "12 Sn (4 at 3.24, 4 at 3.38 and 4 at 3.57 Å) [cuboctahedron]", "Sn1": "4 In at 3.24 Å and 8 Sn (4 at 3.33 and 4 at 3.61 Å) [cuboctahedron]", "Sn2": "10 Sn at 3.24 to 3.61 Å and 2 In at 3.38 Å [cuboctahedron]", "Sn3": "10 Sn at 3.24 to 3.59 Å and 2 In at 3.57 Å [cuboctahedron]"}, "lowest_mixture_of_other_formulas": [{"formula": "Sn", "share_of_atoms": 0.833}, {"formula": "In", "share_of_atoms": 0.167}], "energy_above_that_mixture_meV_per_atom": 199, "lower_form_from_a_second_start": {"space_group": "Cmmm", "cell": {"a": 4.231, "b": 18.351, "c": 4.34}, "sites": [["In", "2a", 0, 0, 0], ["Sn", "2c", 0.5, 0, 0.5], ["Sn", "4i", 0, 0.3615, 0], ["Sn", "4j", 0, 0.1888, 0.5]]}}, "notes_on_the_results": {"notes": ["Started from a learned potential's guess instead, DFT relaxes the crystal into another form, with space group Cmmm and 28.08 Å³ per atom, which is 7 meV per atom lower, and which the energy above the hull doesn't count.", "Neighbours in that form: In has 8 Sn (4 at 3.03 and 4 at 3.31 Å) [distorted cube]. Sn1 has 4 In at 3.03 Å and 4 Sn at 3.34 Å. Sn2 has 6 Sn (4 at 3.17 and 2 at 3.34 Å) and 2 In at 3.31 Å. Sn3 has 6 Sn (2 at 3.09 and 4 at 3.17 Å) [trigonal prism].", "The other values and the later notes are of the crystal, and not of that form.", "No moments survive from a start with parallel spins."]}, "run_times": {"relaxation_and_ground_state": ["The learned potential PET-MAD, first guess at the structure, which DFT may not use (6 atoms): 11 s on 4 vCPUs (AMD EPYC).", "r²SCAN single point, 6 runs (6 atoms): from 10 s (64 k-points, spin-polarised) to 17 s (216 k-points, spin-polarised, light settings) on 4 vCPUs, summing to 78 s.", "r²SCAN relaxation, 4 runs (6 atoms): from 6 s (280 k-points, 2 steps) to 19 s (560 k-points, 7 steps) on 16 vCPUs, summing to 53 s.", "r²SCAN relaxation, 4 runs (6 atoms): from 11 s (120 k-points, 4 steps) to 82 s (216 k-points, 13 steps) on 4 vCPUs, summing to 2.0 min.", "r²SCAN single point with band energies (6 atoms, 288 k-points, bands at 261 k-points): 9 s on 16 vCPUs (AMD EPYC).", "r²SCAN single point with density of states (6 atoms, 144 k-points, 1,152-point k-mesh for the density of states): 17 s on 4 vCPUs (Intel Xeon).", "r²SCAN+SOC single point with density of states (6 atoms, 144 k-points, 1,152-point k-mesh for the density of states): 19 s on 16 vCPUs (AMD EPYC).", "Together these used 37 vCPU-minutes."]}}